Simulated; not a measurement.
{"formula": "Nb2Au", "space_group": "Fmmm", "property": "plasma frequency and Fermi velocity", "method": {"name": "r²SCAN", "program": "The DFT code and BoltzTraP2 26.3.1", "known_error": "In our tests on 28 metals, its plasma frequencies missed the measured ones by 13% in the median and were mostly too high, most of all in the magnets Fe and FeSn, at 1.7 and 2.6 times the measured."}, "notes": ["BoltzTraP2 interpolated the bands from 1734 irreducible k-points. The sums over the Fermi surface are at 300 K, without spin–orbit coupling. The plasma frequency is Drude's, unscreened. All electrons are taken to have one mean free path λ, which isn't calculated. Correlations that make electrons heavier are left out."], "structure": {"cell": {"a": 3.607, "b": 4.295, "c": 13.634}, "sites": [["Nb", "8i", 0, 0, 0.3335], ["Au", "4a", 0, 0, 0]], "relaxed_in": "r²SCAN", "starting_structure": "a calculated one from the Alexandria database"}, "values": {"plasma_frequency_eV": 5.69, "rms_fermi_velocity_1e5_m_per_s": 5.81, "resistivity_times_mean_free_path_1e-16_ohm_m2": 9.83, "lowest_plasma_frequency_eV": 4.49, "highest_plasma_frequency_eV": 6.24, "resistivity_times_mean_free_path_along_best_axis_1e-16_ohm_m2": 7.47, "resistivity_times_mean_free_path_along_worst_axis_1e-16_ohm_m2": 18.1}, "ground_state": {"method": "r²SCAN", "program": "dft", "energy_above_hull_meV_per_atom": 8, "magnetic_order": "none"}, "notes_on_the_results": {"notes": ["The plasma frequency is 6.24 eV along a, 6.17 along b and 4.49 along c, with a root mean square of 5.69. On their own k-mesh, these sums have 0.65 states per eV and atom at the Fermi level.", "The resistivity times λ is 7.47 × 10⁻¹⁶ Ω m² along a, 8.61 along b and 18.1 along c, with a harmonic mean of 9.83."]}, "run_times": {"this_property": ["r²SCAN single point with band energies, 4 runs (3 atoms, 792 k-points): from 7 s (bands at 320 k-points) to 12 s (bands at 632 k-points) on 4 vCPUs (AMD EPYC), summing to 36 s.", "r²SCAN single point with band energies (3 atoms, 792 k-points, bands at 1,734 k-points): 12 s on 16 vCPUs (AMD EPYC).", "BoltzTraP2, band interpolation and Boltzmann transport, 3 runs (3 atoms, 4 bands): from 8 s (255 irreducible k-points) to 15 s (1,734 irreducible k-points) on 4 vCPUs (AMD EPYC), summing to 31 s.", "Together these used 7.7 vCPU-minutes."]}}